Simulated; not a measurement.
{"formula": "Cs2TeSe8", "space_group": "P-1", "property": "electric field gradients and quadrupole couplings", "method": {"name": "r²SCAN+rVV10", "program": "dft", "known_error": "In our tests on 74 crystals, 83 quadrupole couplings of various elements lay typically 10% from the measured ones, and within 25% four times in five, though small ones can be far off."}, "notes": ["The gradients are for atoms at rest. Vzz is the tensor's principal value of largest size. A coupling is the size of eQVzz/h, for the isotope's tabulated quadrupole moment Q (Stone, IAEA, INDC(NDS)-0833, 2021). A site's number counts its element's sites in the structure's order.", "Spin–orbit coupling is left out, which can move the gradients at and beside Te. In our tests it moved some heavy elements' by next to nothing, and Bi's in Bi₂Se₃ by over half."], "caution": "Some of these results are doubtful; see the notes after them.", "values": {"sites": {"Cs": {"Vzz_1e21_V_per_m2": -3.03, "asymmetry": 0.26, "Vzz_axis": "at 51° to its shortest bond (to Se)", "isotope": "133Cs", "quadrupole_coupling_size_MHz": 0.252, "highest_NQR_line_MHz": 0.054}, "Te": {"Vzz_1e21_V_per_m2": -102, "asymmetry": 0.08}, "Se1": {"Vzz_1e21_V_per_m2": -54.8, "asymmetry": 0.57}, "Se2": {"Vzz_1e21_V_per_m2": 50.3, "asymmetry": 0.8}, "Se3": {"Vzz_1e21_V_per_m2": -60.5, "asymmetry": 0.36}, "Se4": {"Vzz_1e21_V_per_m2": 51.4, "asymmetry": 0.55}}}, "structure": {"cell": {"a": 5.244, "b": 6.815, "c": 10.695, "alpha": 79.2, "beta": 87.67, "gamma": 82.95}, "sites": [["Cs", "2i", 0.3528, 0.7048, 0.7427], ["Te", "1a", 0, 0, 0], ["Se", "2i", 0.1439, 0.8772, 0.3863], ["Se", "2i", 0.1721, 0.3719, 0.0233], ["Se", "2i", 0.1484, 0.3568, 0.5477], ["Se", "2i", 0.348, 0.823, 0.1952]], "relaxed_in": "r²SCAN+rVV10", "starting_structure": "a calculated one from the Alexandria database"}, "ground_state": {"method": "r²SCAN+rVV10", "program": "dft", "energy_above_hull_meV_per_atom": 46, "magnetic_order": "none"}, "notes_on_the_results": {"notes": ["Where the asymmetry is near 1, Vzz's sign and axis say little.", "The remaining notes are on the crystal's structure and ground state.", "The crystal's relaxation moved far from the starting structure.", "In r²SCAN+rVV10, a gap as narrow as this crystal's is often half the real one, or less."]}, "run_times": {"this_property": ["r²SCAN+rVV10 single point with electric field gradients (11 atoms, 112 k-points): 18 s on 16 vCPUs (Intel Xeon)."]}}